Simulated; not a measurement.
{"formula": "Na2Li2B2O5", "space_group": "Cmcm", "property": "large polarons", "method": {"name": "r²SCAN, by Fröhlich's model and Feynman's solution of it, from the band masses, the Born charges and the vibrations at Γ", "program": "dft", "known_error": "In our tests on six simple semiconductors and halides, the electrons' coupling lay within 20% of the value that follows from measurements in five (listed by Devreese, arXiv:cond-mat/0004497) and was half of it in CuCl (whose measured phonon we took from memory), and holes, edges of d or f bands and compounds of Pb, Bi or Po weren't tested."}, "notes": ["Masses are in electron masses, at the polar phonons' energy from each band edge, and α is the Fröhlich coupling. The model leaves out short-range forces, which can trap a carrier whatever its α.", "The remaining notes are on the crystal's structure and ground state.", "The gap in r²SCAN is typically 20 to 30% too narrow, by our tests."], "values": {"electron_frohlich_coupling": 2.96, "electron_polaron_binding_meV": 202, "electron_polaron_mass_m_e": 1.1, "hole_frohlich_coupling": 8.75, "hole_polaron_binding_meV": null, "hole_polaron_mass_m_e": null, "mean_longitudinal_polar_phonon_meV": 65}, "structure": {"cell": {"a": 3.275, "b": 9.978, "c": 13.365}, "sites": [["Na", "4a", 0, 0, 0], ["Na", "4c", 0, 0.1235, 0.25], ["Li", "8f", 0, 0.2899, 0.5688], ["B", "8f", 0, 0.4105, 0.1523], ["O", "4c", 0, 0.3552, 0.25], ["O", "8f", 0, 0.3179, 0.0764], ["O", "8f", 0, 0.4561, 0.6355]], "relaxed_in": "r²SCAN", "starting_structure": "a measured one from the Crystallography Open Database"}, "ground_state": {"method": "r²SCAN", "program": "dft", "energy_above_hull_meV_per_atom": 0, "magnetic_order": "none"}, "notes_on_the_results": {"notes": ["ε∞ is 2.44 and ε₀ is 6.37, and 1/ε∞ − 1/ε₀, as a mean over directions, is 0.253. The longitudinal polar modes that screen most lie between 32 and 178 meV. One mean stands for them only roughly.", "Electrons, at Γ: the conductivity mass is 0.57, and α uses ⟨√m⟩² = 0.58. Summed over the polar modes, α is 2.96, and with a mean phonon of 65 meV the length √(ħ/2mω) is 10.1 Å. The polaron is bound by 202 meV, and its mass is 1.1.", "Holes, at Γ: the conductivity mass is 4.4, and α uses ⟨√m⟩² = 4.8. Summed over the polar modes, α is 8.75, and with a mean phonon of 63 meV the length √(ħ/2mω) is 3.5 Å. The polaron is bound by 696 meV, and its mass is 370. With the band's anisotropy, the coupling adds to the polaron's mass, to first order, as α = 11.02 would in a round band. By direction and band, the masses run from about 2.1 to 21 or more, so one mass stands for them only roughly. The polaron's binding and mass count as no value, since so strongly coupled a carrier may well trap itself and hop, which a large polaron's model doesn't describe. Many carriers would lie further from the edge than the band was followed, so the conductivity mass and the polaron's mass are rough.", "Each band within 0.12 eV of an edge is calculated out to 0.4 Å⁻¹ from it, and interpolated smoothly between the calculated directions. The conductivity mass is from the carriers' mean squared speed in those bands, by Boltzmann's weights. Their kT is set to two fifths of the phonons' energy, so that a parabolic band's current would be carried at that energy.", "For the coupling and the range of masses, a band is taken as a parabola in each direction, which understates α and the polaron's mass where it flattens further out. Where it doesn't reach the phonons' energy, the parabola is fitted where it comes nearest to that, and is rough. In the coupling, a split-off band counts by its Boltzmann factor at 300 K, or is left out if it's over 0.04 eV away and flat in some direction. A polaron's mass is the conductivity mass times the factor that Feynman's whole solution gives for the ellipsoid that best fits its band."]}, "run_times": {"this_property": ["r²SCAN DFPT Γ-point phonons, permittivity and Born charges with their ground state (22 atoms, 48 k-points, further k-points of its own for the field's response): 30 s on 16 vCPUs (AMD EPYC).", "r²SCAN single point with band energies (22 atoms, 48 k-points, bands at 56 k-points): 6 s on 16 vCPUs (AMD EPYC).", "r²SCAN single point with band energies, 2 runs (22 atoms, 48 k-points, bands at 14 k-points): 10 to 11 s each on 4 vCPUs (Intel Xeon).", "Together these used 11 vCPU-minutes."]}}